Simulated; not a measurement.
{"formula": "Sr2IrPdN", "space_group": "P4/mmm", "property": "band gap", "method": {"name": "HSE06, without phonons or spin–orbit coupling, but for the values that name the coupling", "program": "dft", "known_error": "In our tests HSE06 closed several narrow gaps, of up to 0.3 eV, and an optical one of 0.75 eV. A zero can also be false where the real crystal has a lower symmetry."}, "notes": ["The calculation keeps the crystal's symmetry, so it could miss a gap that needs orbitals or charges to order, or atoms to pair."], "structure": {"cell": {"a": 5.401, "c": 3.729}, "sites": [["Sr", "2e", 0, 0.5, 0.5], ["Ir", "1a", 0, 0, 0], ["Pd", "1c", 0.5, 0.5, 0], ["N", "1b", 0, 0, 0.5]], "relaxed_in": "r²SCAN", "starting_structure": "a calculated one from the Alexandria database"}, "values": {"band_gap_eV": 0.0, "band_gap_with_spin_orbit_eV": 0.0}, "ground_state": {"method": "r²SCAN", "program": "dft", "energy_above_hull_meV_per_atom": 30, "band_gap_eV": 0.0, "band_gap_with_spin_orbit_eV": 0.0, "magnetic_order": "none"}, "notes_on_the_results": {"notes": ["When HSE06 is made self-consistent with spin–orbit coupling, there is still no gap."]}, "run_times": {"this_property": ["HSE06 single point with band energies (5 atoms, 175 k-points, bands at 6 k-points): 10 s on 16 vCPUs (AMD EPYC).", "HSE06 single point (5 atoms, 175 k-points): 11 s on 16 vCPUs (AMD EPYC).", "r²SCAN+SOC single point with band energies (5 atoms, 216 k-points, with a search for the band edges over many further k-points): 10 s on 16 vCPUs (AMD EPYC).", "HSE06+SOC single point with band energies (5 atoms, 175 k-points, bands at 4 k-points): 74 s on 16 vCPUs (AMD EPYC).", "Together these used 28 vCPU-minutes."]}}